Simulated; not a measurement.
{"title": "Selective deposition: a molecule's loss from a full layer of SiMe₂(NMe₂)₂ [bis(dimethylamino)dimethylsilane] on β-Si₃N₄(0001) with 6.0 OH and 6.0 NH per nm², by heat", "notation": "A star marks what is bound to the surface. Where an atom or a bond is called the face's, it may be the layer's.", "scope": "Only a few sorts of loss were searched, and “the by-product” is whatever leaves the layer. The molecule's going back as it came isn't among them. A step that takes a proton of the face's was tried only for a molecule with one nearby. No other isomer of what leaves was searched.", "series": [{"series": "Selective deposition: a molecule's loss from a layer of SiMe₂(NMe₂)₂ [bis(dimethylamino)dimethylsilane] on each surface, by heat", "what_changes": "the surface"}, {"series": "Selective deposition: a molecule's loss from a layer of each inhibitor on β-Si₃N₄(0001) with 6.0 OH and 6.0 NH per nm², by heat", "what_changes": "the inhibitor"}], "method": {"slab": "The slab was cut from the bulk crystal, with five atomic planes. Its lowest layers are held at the bulk's places, and their cut bonds are capped with H. Its top was annealed with the learned potential PET-MAD-S 1.6, and r²SCAN+rVV10 then chose among several forms. It carries a layer of SiC₄H₁₂N from SiMe₂(NMe₂)₂, held by Si–O bonds, in place of some of the face's H (SiMe₂(NMe₂)₂ + H* → SiC₄H₁₂N* + C₂H₇N), with 3 in the cell, or 2.0 per nm². Learned potentials proposed that packing, and it's full by our own criterion. For each sort of loss up to three molecules were tried, from the half that the potential finds better held (or the nearest pairs, for a disulfide), and the easiest is given. A weaker one may go sooner, and the last ones later. For this record DFT relaxed all but the 60 held atoms of the slab's 201 (Si₄₈C₁₂H₆₉N₆₃O₉), in a periodic cell of 13.16 by 13.16 Å at 120° (1.50 nm²) that is 27.5 Å high.", "dft": "Plane-wave PAW DFT, with a cutoff of 540 eV (around which the plane waves fade out), the Γ point alone, Gaussian smearing of 0.01 eV and a dipole correction. Each gas is one molecule in a box, at the same cutoff. Structures were converged on r²SCAN+rVV10's own forces, to 0.03 eV/Å unless a doubt says otherwise, by our optimiser, in which a learned potential only chooses the next point. Each energy is then a single point with a search for lower electronic states, magnetic ones included. The values in HSE06-D3(BJ), optB88-vdW, rev-vdW-DF2 and ωB97M-V are such single points on r²SCAN+rVV10's structures, and not those methods' own minima or saddles.", "search_for_reactions": "The sorts of reaction were chosen by rule, from the molecule's groups and the face's sites. Each was searched with the potential PET-MAD (PET-MAD-S 1.6, learned from r²SCAN without spin), with D3(BJ) added, from many conformers at a few sites of each kind, by climbing from half-made bonds and by driving them. DFT followed the likeliest paths of the likeliest sorts, going by their tops and by how firmly their products are held. A product is its own path's, and a lower one may lie at another site. A saddle has a negative curvature in DFT, and was followed down on both sides. No barrier was searched for between the layer and a path's own start. A lower path, or another reaction altogether, may exist.", "warnings": "The optimiser's points go through the program's interface for dynamics, which can warn of a trajectory's energy whenever the search jumps to an unrelated structure. A real change of electronic state at a given structure shows against its single point, and is then listed as a doubt.", "states": "All of these are r²SCAN+rVV10's, unless a key names another method. An atom's number is its place in the cell, and a bonded neighbour is any atom within about 1.3 times the sum of the covalent radii, which at a saddle can be a mere contact. Energies count from the surface before the step, with any arriving gas far away. An imaginary wavenumber is from DFT's curvature along a direction that the optimiser's model gave, so its size is a lower limit. A slab's gap and edges are those of the whole thin slab at its k-points, surface states and underside included, so they aren't the material's own. Where a molecule has no bound empty level, its LUMO is a state of its box. The dipole is the whole cell's, and is positive where its positive end is on top. Lists of vibrations hold the other atoms still, and so can give a smaller imaginary one. Positions are those of the molecule and the atoms that hold it, with the vacuum along +z."}, "known_errors": ["This method's transition states missed our check against measurements: r²SCAN+rVV10 put 18 of 19, mostly of small molecules on silicon and metals, lower against the gas than experiments do, and was off by 0.38 eV on average (76% of their mean size, or 3.7 decades in a rate at 250 °C), and rev-vdW-DF2 by 0.30 eV (59%). A second check judged r²SCAN+rVV10's mean errors by pass marks that we fixed beforehand. Its measurements are mostly of small molecules, and its desorptions mostly of weakly bound ones, near 200 K. The 55 free-energy barriers to desorption from metals were 22% off, mostly too high, which passes, but is no better than guessing one value for all (rev-vdW-DF2 was 30% off, mostly too low, and misses). Without Au and Ag r²SCAN+rVV10's error is 32%, which would miss. The 31 on bare oxides and graphite were 18% off, which passes (rev-vdW-DF2 was 29% off, and misses). The 20 prefactors of desorption were 1.5 decades off, mostly too high, which only just passes, but is no better than guessing one value for all. The 16 free-energy barriers to a first reaction on metals were 26% off, mostly too low, which misses (rev-vdW-DF2 was 26% off, mostly too low, and misses). The 14 free-energy barriers to a layer's decomposition on metals were 51% off, mostly too high, which misses, and is no better than guessing one value for all (rev-vdW-DF2 was 50% off, and misses). The worst was four times too high, in a perfect layer that left its fragments no free site, and 3 more layers gave no value. The 10 chances that a precursor reacts at a collision were 4.2 decades off, too high in 8, which misses, and is no better than guessing one value for all (rev-vdW-DF2 was 4.0 decades off, too high in 8, and misses). About half of those references are our estimates from the dose that saturates a face, whereas the calculation is for its best site. The 12 chances that H₂ or CH₄ reacts at a collision with a metal were 1.6 decades off, too high in 12, which passes (rev-vdW-DF2 was 1.0 decades off, too high in 10, and passes). The 43 full layers' densities were 27% off, which misses. On metals the outcome was right for 42 of 43 molecules that react on heating, and 18 of 27 that leave whole, which misses. Another 5 of its slowest cases hadn't ended. No rate was checked for a precursor of Mo, Ru or Hf, on a native oxide, or for any precursor on a layer.", "Outside the rates, energies are electronic ones, extrapolated to no smearing, with no zero-point, thermal or entropy terms and no spin–orbit coupling. They hold for this slab and coverage, and the slab's size wasn't varied for this case.", "The layer is one small, perfect patch, and its neighbours' rearranging adds noise to every energy. A molecule beside a gap, a step or an earlier loss may go much sooner. One that has made further bonds to the face or to its neighbours, which this layer leaves out, may go much later.", "These are calculated steps on ideal slabs, and no forecast of whether or where a film grows, even where the methods agree. A rule that we built on such steps called 22 of 50 published cases of selective deposition rightly (44%), where always saying “no selectivity” gets 25.", "The hydroxylated Si₃N₄ slab isn't in its lowest form. The values here count from the slab as it was prepared, unless they say otherwise."], "reactions": [{"sort": "leaving with a proton of the face's", "equation": "C₄H₁₂NOSi* + H* → C₄H₁₃NOSi", "reacting_bonds": {"where_the_path's_search_began": "with the proton of an NH bonded to two Si, for the first molecule that was tried", "bonds_to_form": ["H132–O140", "N99–Si89"], "bonds_to_break": ["N99–H132", "O140–Si89"]}, "outcome": "One saddle was found on the path. After that the atoms had to be dragged into the product's bonding, and fell out of it when they were let go, so the path's end is no minimum. The path's end lies 1.50 eV above the saddle, so the whole step needs more than its barrier. The path gave no sound product, so that was searched for apart, with the potential, and relaxed by DFT.", "doubts": ["Some of these results are doubtful; see the notes after them."], "values": [{"quantity": "energy of the highest saddle, from the surface before it", "eV": {"r²SCAN+rVV10": 2.65, "HSE06-D3(BJ)": 2.68, "optB88-vdW": 2.56, "rev-vdW-DF2": 2.47, "ωB97M-V": 2.73}, "agreement": "The slab's 5 methods with dispersion agree on the sign, and span 0.26 eV, or 10% of r²SCAN+rVV10's value."}, {"quantity": "reaction energy with the by-product in the gas, from the surface before it", "eV": {"r²SCAN+rVV10": 4.5, "HSE06-D3(BJ)": 4.59, "optB88-vdW": 4.48, "rev-vdW-DF2": 4.13, "ωB97M-V": 4.66}, "agreement": "The slab's 5 methods with dispersion agree on the sign, and span 0.53 eV, or 12% of r²SCAN+rVV10's value."}], "notes": ["Where two minima follow each other on the path, the saddle between them wasn't located. They can differ in conformation or in bonding."], "states": [{"state": "the path's start", "is": "a minimum", "energy_eV": 0.11, "lengths_Å": {"H132–O140": 2.37, "N99–Si89": 3.33, "N99–H132": 1.01, "O140–Si89": 1.64}}, {"state": "the saddle", "is": "a saddle", "energy_eV": 2.65, "lengths_Å": {"H132–O140": 1.96, "N99–Si89": 3.34, "N99–H132": 1.02, "O140–Si89": 2.53}, "angles_deg": {"N99–H132–O140": 130, "Si89–O140–H132": 94, "H132–N99–Si89": 79, "O140–Si89–N99": 53}, "imaginary_wavenumber_per_cm": 161, "bonded_neighbours_Å": {"Si89": "N95 1.73, N101 1.73, N83 1.77, N176 2.03", "N99": "H132 1.02, Si85 1.69, Si72 1.71", "H132": "N99 1.02", "O140": "Si166 1.59"}, "bader_charges_e": {"Si89": 3.11, "N99": -2.06, "H132": 0.45, "O140": -1.55}, "gap_eV": {"r²SCAN+rVV10": 4.2, "HSE06-D3(BJ)": 4.86}, "dipole_e_Å": 0.19, "other_bonds_since_the_reactants": "Si89–N176 formed"}, {"state": "intermediate 1", "is": "a minimum", "energy_eV": 2.3, "lengths_Å": {"H132–O140": 1.9, "N99–Si89": 3.4, "N99–H132": 1.03, "O140–Si89": 3.52}, "other_bonds_since_the_reactants": "Si89–N176 formed"}, {"state": "the path's end", "is": "no minimum, but the point to which the atoms were dragged", "energy_eV": 4.15, "lengths_Å": {"H132–O140": 0.97, "N99–Si89": 2.26, "N99–H132": 2.23, "O140–Si89": 3.5}, "other_bonds_since_the_reactants": "Si89–N176 formed"}, {"state": "the leaving gas", "is": "a molecule of SiC₄H₁₃NO", "lengths_Å": {"H132–O140": 0.96}, "bonded_neighbours_Å": {"H132": "O140 0.96", "O140": "H132 0.96, Si166 1.65"}, "bader_charges_e": {"H132": 0.58, "O140": -1.43}, "homo_lumo_gap_eV": {"r²SCAN+rVV10": 4.87, "HSE06-D3(BJ)": 5.25}}, {"state": "the settled product", "bonded_neighbours_Å": {"Si89": "O140 1.62, N101 1.72, N95 1.72, N83 1.73", "N99": "H132 1.01, Si85 1.69, Si72 1.72", "H132": "N99 1.01", "O140": "Si89 1.62, Si166 1.67"}, "bader_charges_e": {"Si89": 3.26, "N99": -2.01, "H132": 0.42, "O140": -1.7}, "gap_eV": {"r²SCAN+rVV10": 2.79, "HSE06-D3(BJ)": 3.75}, "dipole_e_Å": -0.26}], "vibrations_at_its_top": {"method": "r²SCAN+rVV10, harmonic, with imaginary wavenumbers written as negative", "moving_atoms": "C4H14NOSi2", "zero_point_energy_less_the_reactants_eV": 0.0, "wavenumbers_per_cm": [3308, 3184, 3171, 3150, 3143, 3118, 3100, 3090, 3077, 3054, 3018, 3015, 3011, 2480, 1507, 1502, 1483, 1479, 1465, 1455, 1445, 1443, 1437, 1436, 1314, 1277, 1269, 1234, 1185, 1135, 1127, 1113, 1062, 1033, 1026, 903, 835, 802, 799, 713, 691, 684, 642, 602, 586, 536, 504, 455, 411, 395, 342, 325, 307, 291, 266, 257, 210, 203, 200, 182, 170, 144, 124, 105, 74, -151]}, "positions_Å": {"the saddle": "Si72 12.00 2.40 11.60; N83 11.01 0.97 11.67; Si85 14.72 2.23 13.00; Si89 10.54 0.20 13.19; N95 8.82 0.03 13.28; N99 13.04 2.40 12.95; N101 11.13 -1.41 12.95; H132 12.53 2.78 13.75; O140 10.69 2.45 14.34; Si166 10.57 1.76 15.76; C167 11.69 2.44 17.09; H168 12.14 1.66 17.71; H169 12.49 3.05 16.66; H170 11.11 3.09 17.75; C171 8.91 1.49 16.56; H172 9.05 1.02 17.54; H173 8.20 0.91 15.98; H174 8.46 2.47 16.74; C175 10.72 -1.01 15.89; N176 11.19 0.16 15.11; C177 12.69 0.23 15.15; H178 11.21 -1.93 15.57; H179 10.99 -0.85 16.94; H180 9.65 -1.13 15.80; H181 13.02 1.26 15.27; H182 13.13 -0.14 14.24; H183 13.06 -0.36 15.99", "the settled product": "Si72 12.01 2.39 11.58; N83 10.99 1.00 11.56; Si85 14.72 2.18 13.04; Si89 10.47 0.23 13.03; N95 8.77 0.00 13.16; N99 13.05 2.38 12.95; N101 11.15 -1.34 12.99; H132 12.58 2.70 13.79; O140 10.95 1.13 14.30; Si166 10.88 1.19 15.97; C167 12.57 1.78 16.48; H168 12.64 1.85 17.57; H169 13.36 1.12 16.13; H170 12.78 2.77 16.07; C171 9.55 2.42 16.39; H172 9.45 2.53 17.48; H173 8.57 2.14 15.99; H174 9.81 3.40 16.00; C175 11.50 -1.36 16.86; N176 10.52 -0.32 16.68; C177 9.20 -0.71 17.14; H178 11.59 -1.65 17.92; H179 11.23 -2.27 16.30; H180 12.49 -1.05 16.52; H181 8.46 0.05 16.91; H182 9.20 -0.89 18.22; H183 8.89 -1.64 16.64"}, "notes_on_the_results": {"doubts": ["The surface after the step isn't the equation's product, since N99–Si89 parted again as it relaxed."]}}], "rates": {"about": "Rates are by transition-state theory, from each named method's energies on r²SCAN+rVV10's structures, with a value for each temperature. The spread is the range of the methods' logarithms. rev-vdW-DF2 and optB88-vdW are close kin, so their agreement shows little. Gases are ideal, with their translation, rigid rotation, symmetry number and spin. Calculated vibrations are r²SCAN+rVV10's harmonic ones, of the whole molecule and of the surface's light atoms that it engages. A small imaginary one counts as real, and any under 50 cm⁻¹ is raised to that. Every site is taken to cover 0.2 nm², to match the calculated one, to ignore its neighbours and to trap each molecule that strikes it while it's empty. Desorption follows from that by detailed balance. “At once” marks a constant over kT/h, about 10¹³ s⁻¹, where this theory fails and no spread is given. A reaction's rate is how fast an unreacted site is converted for good, if that were its only reaction. A layer's group that leaves as a molecule counts as lost only once it's in the gas. Tunnelling, other conformers and a weakly bound molecule's free gliding are left out, so the spread isn't the whole error. These are single steps on an ideal face, and not rates of growth.", "celsius": [150, 250, 350, 450], "reactions": [{"equation": "C₄H₁₂NOSi* + H* → C₄H₁₃NOSi", "vibrations": "calculated", "over_its_transition_state": {"log10_prefactor_per_second_at_250_C": 11.2, "arrhenius_activation_energy_eV_at_250_C": {"r²SCAN+rVV10": 2.63, "rev-vdW-DF2": 2.46, "optB88-vdW": 2.54, "HSE06-D3(BJ)": 2.67, "ωB97M-V": 2.72}, "log10_rate_constant_per_second": {"r²SCAN+rVV10": [-20.2, -14.2, -10.1, -7.2], "rev-vdW-DF2": [-18.1, -12.5, -8.7, -6.0], "optB88-vdW": [-19.1, -13.3, -9.4, -6.5], "HSE06-D3(BJ)": [-20.6, -14.5, -10.4, -7.4], "ωB97M-V": [-21.2, -15.0, -10.8, -7.8], "spread": [3.1, 2.5, 2.1, 1.8]}}, "log10_rate_per_site_per_second": {"r²SCAN+rVV10": [-32.1, -22.1, -15.3, -10.5], "rev-vdW-DF2": [-27.6, -18.5, -12.3, -7.9], "optB88-vdW": [-31.8, -21.9, -15.2, -10.3], "HSE06-D3(BJ)": [-33.1, -23.0, -16.1, -11.1], "ωB97M-V": [-34.0, -23.7, -16.7, -11.6], "spread": [6.4, 5.2, 4.4, 3.7]}}]}, "notes_on_the_results": {"doubts": ["The crystal's own narrow channels run straight through the slab, to its held back. Its lowest empty level lies at its back."]}, "run_times": ["r²SCAN+rVV10 relaxation, with the learned potential PET-MAD choosing the steps, 4 runs (181 to 201 atoms): 56 to 265 s each on 16 vCPUs (AMD EPYC, Intel Xeon).", "r²SCAN+rVV10 single point, with a search for lower electronic states, 8 runs (181 to 201 atoms): 58 to 381 s each on 16 vCPUs (AMD EPYC, Intel Xeon).", "search for the step's paths with the learned potential PET-MAD and D3(BJ) (201 atoms): 10,512 s on 32 vCPUs (AMD EPYC).", "r²SCAN+rVV10 search for saddles and their ends in the DFT code, with the learned potential PET-MAD choosing the steps (201 atoms): 1,425 s on 16 vCPUs (AMD EPYC).", "r²SCAN+rVV10 relaxation of a molecule in the DFT code, with the learned potential PET-MAD choosing the steps (20 atoms): 67 s on 8 vCPUs (Intel Xeon).", "r²SCAN+rVV10 single point of a molecule in the DFT code, with a search for lower electronic states (20 atoms): 70 s on 8 vCPUs (Intel Xeon).", "search for the lowest product with the learned potential PET-MAD and D3(BJ) (201 atoms): 777 s on 32 vCPUs (AMD EPYC).", "rev-vdW-DF2 single point, with a search for lower electronic states, 2 runs (181 to 201 atoms): 65 to 166 s each on 16 vCPUs (Intel Xeon).", "optB88-vdW single point, with a search for lower electronic states, 2 runs (181 to 201 atoms): 47 to 135 s each on 16 vCPUs (AMD EPYC, Intel Xeon).", "HSE06-D3(BJ) single point, with a search for lower electronic states (181 atoms): 338 s on 16 vCPUs (Intel Xeon).", "ωB97M-V single point, with a search for lower electronic states (181 atoms): 2,822 s on 16 vCPUs (Intel Xeon).", "rev-vdW-DF2 single point of a molecule in the DFT code, with a search for lower electronic states (20 atoms): 60 s on 8 vCPUs (Intel Xeon).", "optB88-vdW single point of a molecule in the DFT code, with a search for lower electronic states (20 atoms): 56 s on 8 vCPUs (Intel Xeon).", "HSE06-D3(BJ) single point of a molecule in the DFT code, with a search for lower electronic states (20 atoms): 85 s on 8 vCPUs (Intel Xeon).", "ωB97M-V single point of a molecule in the DFT code, with a search for lower electronic states (20 atoms): 168 s on 8 vCPUs (Intel Xeon).", "HSE06-D3(BJ) single point, with a search for lower electronic states (201 atoms): 17 s on one H100.", "ωB97M-V single point, with a search for lower electronic states (201 atoms): 36 s on one H100.", "rev-vdW-DF2 single points on 2 structures in the DFT code, with a search for lower electronic states (201 atoms): 265 s on 16 vCPUs (Intel Xeon).", "optB88-vdW single points on 2 structures in the DFT code, with a search for lower electronic states (201 atoms): 203 s on 16 vCPUs (Intel Xeon).", "HSE06-D3(BJ) single points on 2 structures in the DFT code, with a search for lower electronic states (201 atoms): 1,064 s on 16 vCPUs (Intel Xeon).", "ωB97M-V single points on 2 structures in the DFT code, with a search for lower electronic states (201 atoms): 2,424 s on 16 vCPUs (Intel Xeon).", "r²SCAN+rVV10 force constants by finite differences in the DFT code, 9 runs (181 to 201 atoms): 627 to 2,567 s each on 16 vCPUs (AMD EPYC, Intel Xeon).", "r²SCAN+rVV10 force constants by finite differences in the DFT code (20 atoms): 715 s on 8 vCPUs (AMD EPYC)."]}